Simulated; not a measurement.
{"formula": "Cs2LiPO4", "space_group": "Cmc2_1", "property": "Pockels effect", "method": {"name": "r²SCAN perturbation theory for χ⁽²⁾, the Raman tensors, the Born charges and the vibrations at Γ, in a clamped cell at 0 K and at low optical frequency", "program": "The DFT code, with our own scripts for combining those by Veithen, Gonze and Ghosez's formula", "known_error": "In our tests on ten bulk crystals with gaps over 1.5 eV in r²SCAN, a main entry was typically 16% from the measured one and 0.6 to 1.3 times it, but three or four times off against films of AlN and GaN, and other entries were rougher."}, "notes": ["r is in Voigt's notation, with x, y and z along a, b and c. Symmetry gives the entries that aren't listed, and all change sign in the inverted crystal.", "Each largest value is over all polarisations of the light and directions of the field. The field's sense, which isn't given, is the one that makes r positive, and its parts' signs follow that.", "A field E changes the refractive index n by −n³rE/2.", "The remaining notes are on the crystal's structure and ground state.", "The gap in r²SCAN is typically 20 to 30% too narrow, by our tests."], "structure": {"cell": {"a": 5.831, "b": 12.094, "c": 8.043}, "sites": [["Cs", "4a", 0, 0.0746, 0], ["Cs", "4a", 0, 0.3962, 0.1411], ["Li", "4a", 0, 0.209, 0.4114], ["P", "4a", 0, 0.2957, 0.697], ["O", "4a", 0, 0.1705, 0.6522], ["O", "4a", 0, 0.358, 0.5282], ["O", "8b", 0.2177, 0.3253, 0.7976]], "relaxed_in": "r²SCAN", "starting_structure": "a calculated one from the Open Quantum Materials Database"}, "values": {"largest_r_pm_per_V": 2.48, "largest_n3r_pm_per_V": 10.6, "largest_n3r_over_the_permittivity_along_the_field_pm_per_V": 1.42, "of_the_largest_r": {"light_polarised": "along c", "field": "along c", "electrons_part_pm_per_V": 0.99, "ions_part_pm_per_V": 1.49, "clamped_permittivity_along_the_field": 7.42, "vibrations_that_give_most": [{"frequency_cm-1": 103, "part_pm_per_V": 1.34, "kinetic_energy": "46% on O, 29% on Cs and 22% on P"}, {"frequency_cm-1": 61, "part_pm_per_V": -0.27, "kinetic_energy": "97% on Cs"}]}, "r_pm_per_V": {"r33": 2.48, "r13": -2.36, "r51": -2.12, "r42": 0.47, "r23": 0.16}, "electrons_parts_pm_per_V": {"r33": 0.99, "r13": -0.86, "r51": -0.88, "r42": 0.36, "r23": 0.36}, "ions_parts_pm_per_V": {"r33": 1.49, "r13": -1.5, "r51": -1.24, "r42": 0.11, "r23": -0.2}, "refractive_indices_for_light_polarised": {"along a": 1.638, "along b": 1.627, "along c": 1.621}}, "ground_state": {"method": "r²SCAN", "program": "dft", "energy_above_hull_meV_per_atom": 0, "magnetic_order": "none"}, "notes_on_the_results": {"notes": ["The electrons' response keeps r²SCAN's own gap, which is about 5.4 eV on its k-mesh, though a mesh can miss the band edges. The cell is clamped, as above its acoustic resonances, so the part that a piezoelectric strain adds is left out.", "The product n³r is largest for about the same light and field as r.", "The ratio of n³r to the clamped permittivity along the field is largest for about the same light and field as r."]}, "run_times": {"this_property": ["r²SCAN DFPT Raman tensors and χ⁽²⁾ with their ground state (16 atoms, 18 k-points, 48-point k-mesh for the density and further k-points of its own for the field's response): 41 s on 16 vCPUs (AMD EPYC).", "r²SCAN DFPT Γ-point phonons, permittivity and Born charges with their ground state (16 atoms, 45 k-points, further k-points of its own for the field's response): 37 s on 16 vCPUs (AMD EPYC).", "Together these used 21 vCPU-minutes."]}}